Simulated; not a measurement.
{"formula": "YPt3B", "space_group": "P4mm", "property": "optical response and colour of a metal", "method": {"name": "r²SCAN", "program": "dft", "known_error": "In our tests on 21 metals, its reflectance near 633 nm missed the measured one by 4 percentage points in the median, but by 19 to 28 in copper, TiN and AuAl₂, and in an earlier test by 38 in VN."}, "notes": ["The spectrum is that of independent particles, without local fields or spin–orbit coupling. The free electrons' damping isn't calculated, but taken as 0.1 eV. The transitions between bands are smeared by 0.1 eV, and their lifetimes, which would smooth peaks and dips, are left out.", "A reflectance is a flat surface's at normal incidence, and the colour is that of its mirror reflection in daylight. They and ε are means over polarisations. The film is free-standing and has that mean ε, and the sunlight is AM1.5G. The sphere is far smaller than the wavelength, and a value for a range is a mean over photon energy.", "The lowest plasmon is taken as the first energy at which ε₁ rises through zero with an ε₂ under 2, or under 5 if that zero is sharp. The strongest peak of energy loss can lie far higher. Over 8 eV ε₁ often grazes zero, so the plasmon can be many eV wide, and another zero could have counted. Its energy hasn't been tested against measurement."], "values": {"unscreened_plasma_energy_of_free_electrons_eV": 4.25, "least_unscreened_plasma_energy_over_polarisations_eV": 4.09, "polarisation_of_plasmon_and_onset": "along c", "lowest_plasmon_eV": 13.42, "interband_onset_eV": null, "reflectance_percent": {"450 nm": 60, "550 nm": 62, "633 nm": 65, "650 nm": 64}, "permittivity_at_633_nm": {"ε1": -0.66, "ε2": 37}, "interband_ε2": {"0.5 eV": 11, "0.75 eV": 29, "1 eV": 30, "1.25 eV": 29, "1.5 eV": 34, "2 eV": 35, "3 eV": 16, "5 eV": 7.0}, "plasmonic_quality_−ε1/ε2_at_633_nm": 0.02, "colour_CIELAB": {"L*": 83, "a*": 2, "b*": 2, "C*": 3}, "sunlight_absorbed_by_an_opaque_piece_percent": 40, "daylight_through_a_10_nm_film_percent": 15, "width_of_hyperbolic_range_eV": 0.0, "absorption_of_a_small_sphere_in_water_um2_per_um3": {"400 to 700 nm": 12, "700 to 1350 nm": 3.0}, "mean_interband_ε2_from_800_to_2500_nm": 28}, "structure": {"cell": {"a": 3.957, "c": 5.049}, "sites": [["Y", "1a", 0, 0, 0], ["Pt", "1b", 0.5, 0.5, 0.1251], ["Pt", "2c", 0.5, 0, 0.5245], ["B", "1b", 0.5, 0.5, 0.7179]], "relaxed_in": "r²SCAN", "starting_structure": "a guess, made by putting other elements into another crystal's structure, and relaxing or resizing it with learned potentials"}, "ground_state": {"method": "r²SCAN", "program": "dft", "energy_above_hull_meV_per_atom": 0, "magnetic_order": "none"}, "notes_on_the_results": {"notes": ["The free electrons' plasma energy is 4.25 eV (4.1 across c and 4.6 along c). The plasmon is given for light polarised along c, where the crystal conducts best. That polarisation's ε₁ first rises through zero at 0.55 eV, but with an ε₂ of 29 that is too damped to count as a plasmon. The lowest zero that is sharp, or has little loss, is the plasmon at 13.42 eV.", "Up to 8 eV, the mean ε₂ of the transitions between bands has a local peak of 38 at 1.8 eV. For light polarised along c, the ε₂ of the transitions between bands is already over 1 at 0.3 eV, the lowest energy that is looked at, so no onset is given. A clear window, in which it stays under 1 just above the plasmon, is looked for only where the plasmon lies under 5 eV.", "At 633 nm, by axis, ε is 5.2 + 41i across c and −12 + 27i along c. Depending on the polarisation, it reflects 63% across c and 68% along c, a contrast of 5 points.", "The absorption of a small sphere of it in water has no strong, clear peak between 0.5 and 5 eV, but rises to 72 μm² per μm³ by 5 eV. The sphere's plasmon needs ε₁ near −3.5 and a small ε₂.", "From 1.03 eV to 2.06 eV, ε₁ is negative for one polarisation and positive for another, and that is the widest of several such stretches. But to count as hyperbolic it has to be larger in size than ε₂ in both, and no such range is 0.05 eV wide. Within that stretch it comes nearest at 1.85 eV, where ε is 13 + 41i across c and −9.7 + 32i along c."]}, "run_times": {"this_property": ["r²SCAN single point with independent-particle optics (5 atoms, 720 k-points, 45 empty bands, k·p interpolation between the k-points): 19 min on 4 vCPUs (AMD EPYC)."]}}